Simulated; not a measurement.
{"subject": "Diffusion of Zr along the coincidence interface of Cu(111) with Si-terminated 3C-SiC(111)", "series": ["Solutes and the host's own atoms diffusing along the coincidence interface of Cu(111) with Si-terminated 3C-SiC(111), in which the moving element changes", "Diffusion of Zr along interfaces of Cu (fcc), in which the liner or cap changes"], "method": "Plane-wave PAW r²SCAN, at a cutoff of 450 eV, with no spin–orbit coupling, zero-point energy, tunnelling or entropy. The periodic cell has 163 sites and one defect, 9.1 Å from its images. Its size is fixed, as are the atoms at its second interface, 14.4 Å away through the Cu and 10.3 Å on the other side. The perfect crystal's cell has 108 sites, and meshes that are about as dense. A learned potential proposed the defect's forms and the hops between them, some of several atoms at once, from 4.5 Å into the Cu, where heights are negative, to 1.0 Å beyond the interface. The guest wasn't tried on the sites of the SiC or inside that, where it may lie lower. An optimiser of ours then relaxed on r²SCAN's forces the forms that might be lowest, and the forms and saddles of the lowest routes, aiming at 0.03 eV/Å, on 6 k-points and with a Gaussian smearing of 0.25 eV. Those runs had no spin. It passed by those of the host's hops that the potential, corrected by the case's DFT results, put about 0.3 eV or more under their route's top. Hops in which atoms pass from site to site in a ring round the cell were left out. Each relaxed hop was traced from end to end, in steps that move no atom by more than about 1 Å, so a short one may have no points but its ends and its top. No frequencies were calculated. Each energy is a single point on 34 k-points, with a search for lower electronic states, extrapolated from a smearing of 0.15 eV. There the program solves a few k-points and interpolates to the rest, and the search's trials take a coarser mesh. The other methods are such single points on r²SCAN's deciding structures, on 34 k-points, scaled to their own volume of Cu: PBEsol (390 eV, lengths × 0.9964) and RPBE (390 eV, lengths × 1.0269). Lengths, charges and moments are r²SCAN's. A route is a chain of hops that carries Zr on without end, at least partly along the named direction, and its migration barrier is its highest point over that defect's lowest form. A guest and its vacancy or extra atom travel together, within about half the cell's width, so routes on which they part are left out. Each activation energy counts from the lowest state in its own cell, so where the interface binds the mover it can have a higher one than the crystal and still carry more. An activation energy adds the cost of forming that defect from the lowest state of Zr in the same cell, with the host's atoms taken from or given to the perfect crystal.", "known_errors": "In random cases without a gap, a second search, twice as hard and on another potential, changed the easiest direction's value by 0.03 eV on average (2% of the mean value), and by over 0.1 eV in 4 of 32, and the other direction's by 0.02 eV on average (1% of the mean value), and by over 0.1 eV in 3 of 32. In tests, mostly of metals' grain boundaries, a new search in a cell of about twice the area changed the easiest direction's value by 0.15 eV on average (8% of the mean value), and by over 0.1 eV in 7 of 12, and the other direction's by 0.13 eV on average (6% of the mean value), and by over 0.1 eV in 3 of 11. One ordered boundary or interface at 0 K isn't a real one, which is more disordered and has many routes.", "lab_check": "This sort missed its lab check, of activation energies along wires' interfaces. Differences between liners or caps were off by 0.39 eV, or 128% of their measured size. Real liners and caps are often amorphous, and ours are crystals.", "clean_interface": {"method": "r²SCAN", "surface_cells_of_wire_and_partner": [13, 9], "angle_between_their_shortest_lattice_vectors_deg": 13.9, "wire_strain_percent": 0, "partner_principal_strains_percent": [-1.4, -1.4], "wire_thickness_A": 14.4, "partner_thickness_A": 10.3, "wire_atoms_in_a_full_layer": 13, "wire_atoms_added_at_the_interface": 0, "wires_outer_layers": [{"atoms": 13, "spacing_from_the_partners_first_layer_A": 2.2}], "pairs_across_the_interface": {"Cu-C": {"shortest_A": 2.81}, "Cu-Si": {"shortest_A": 2.33, "within_2.92_A": {"pairs_per_nm2": 26.4, "mean_A": 2.55}}}, "work_of_separation_J_m2": 3.3, "work_of_parting_one_layer_within_the_wire_J_m2": 2.95, "found_by": "learned potentials' searches over translations and the number of the wire's atoms, with the lowest forms relaxed in r²SCAN. The orientation and termination were chosen, and the interface was kept sharp."}, "doubts": ["Some of these results are doubtful; see the notes after them."], "in_the_perfect_crystal": [{"defect": "Zr on a site", "searched": {"PET-MAD": {"starts": 5, "forms": 1}, "r²SCAN": {"forms": 1}}, "forms": [{"form": "A", "Zr": {"neighbours_A": {"Cu": [2.63, 2.63, 2.63, 2.63, 2.63, 2.63, 2.63, 2.63, 2.63, 2.63, 2.64, 2.64]}, "next_atom_beyond_those_A": 3.56, "Voronoi_volume_A3": 12.9, "from_the_nearest_Cu_site_A": 0.0, "Bader_charge_e": 1.51}, "over_the_lowest_form_eV": {"r²SCAN": 0.0}}], "lowest_form_over_the_lowest_state_of_Zr_here_eV": {"r²SCAN": 0.0, "PBEsol": 0.0, "RPBE": 0.0}}, {"defect": "Zr in place of Cu, with one Cu vacancy", "searched": {"PET-MAD": {"starts": 20, "forms": 6, "paths": 9}, "r²SCAN": {"forms": 2, "paths": 2}}, "forms": [{"form": "A", "Zr": {"neighbours_A": {"Cu": [2.57, 2.57, 2.57, 2.57, 2.64, 2.64, 2.74, 2.74, 2.74, 2.74, 2.83]}, "next_atom_beyond_those_A": 3.25, "Voronoi_volume_A3": 14.6, "from_the_nearest_Cu_site_A": 0.35, "Bader_charge_e": 1.55}, "emptiest_Cu_site_before_it_was_emptied": {"neighbours_A": {"Cu": [2.53, 2.53, 2.53, 2.53, 2.53, 2.53, 2.53, 2.53, 2.53, 2.53, 2.53, 2.53]}, "next_atom_beyond_those_A": 3.58, "Voronoi_volume_A3": 11.4}, "nearest_atom_to_that_site_now_A": 2.18, "Zr_to_that_A": 2.18, "over_the_lowest_form_eV": {"r²SCAN": 0.0}}, {"form": "B", "Zr": {"neighbours_A": {"Cu": [2.62, 2.63, 2.63, 2.63, 2.63, 2.63, 2.63, 2.64, 2.64, 2.64, 2.65, 2.65]}, "next_atom_beyond_those_A": 3.54, "Voronoi_volume_A3": 12.9, "from_the_nearest_Cu_site_A": 0.03, "Bader_charge_e": 1.51}, "emptiest_Cu_site_before_it_was_emptied": {"neighbours_A": {"Cu": [2.53, 2.53, 2.53, 2.53, 2.53, 2.53, 2.53, 2.53, 2.53, 2.53, 2.53, 2.53]}, "next_atom_beyond_those_A": 3.58, "Voronoi_volume_A3": 11.4}, "nearest_atom_to_that_site_now_A": 2.42, "Zr_to_that_A": 4.36, "over_the_lowest_form_eV": {"r²SCAN": 0.24}}], "lowest_form_over_the_lowest_state_of_Zr_here_eV": {"r²SCAN": 0.86, "PBEsol": 0.96, "RPBE": 0.81}, "main_hops": [{"hop": 1, "between_forms": ["A", "A"], "atoms_that_move_A": [["Zr", 1.84]], "Zr_at_the_top": {"neighbours_A": {"Cu": [2.49, 2.49, 2.5, 2.5, 2.8, 2.81, 2.81, 2.81]}, "next_atom_beyond_those_A": 3.27, "Voronoi_volume_A3": 15.7, "Bader_charge_e": 1.59}, "top_over_its_two_ends_eV": {"r²SCAN": [0.28, 0.28]}, "top_over_the_lowest_form_eV": {"r²SCAN": 0.28}}, {"hop": 2, "between_forms": ["A", "B"], "atoms_that_move_A": [["Cu", 2.4]], "Cu_at_the_top": {"neighbours_A": {"Cu": [2.33, 2.34, 2.35, 2.35]}, "next_atom_beyond_those_A": 2.7, "Voronoi_volume_A3": 14.4, "Bader_charge_e": -0.0}, "top_over_its_two_ends_eV": {"r²SCAN": [0.7, 0.45]}, "top_over_the_lowest_form_eV": {"r²SCAN": 0.7}}], "lowest_route_in_any_direction": {"hops_in_a_repeat": 7, "repeat_A": 2.53, "highest_hop": 2, "migration_barrier_eV": {"r²SCAN": 0.7, "PBEsol": 0.71, "RPBE": 0.58}}}, {"defect": "Zr as an interstitial, or on a site beside an interstitial Cu atom", "not_calculated": "The learned potential put this defect's forms, and any routes that it found, over 1 eV above another's."}], "at_the_interface": [{"defect": "Zr on a site", "searched": {"PET-MAD": {"starts": 26, "forms": 10}, "r²SCAN": {"forms": 1}}, "forms": [{"form": "A", "Zr": {"height_A": -0.95, "neighbours_A": {"Cu": [2.59, 2.59, 2.63, 2.65, 2.66, 2.7, 2.71, 2.71, 2.76], "C": [2.6], "Si": [2.73, 2.75, 2.86]}, "next_atom_beyond_those_A": 3.61, "Voronoi_volume_A3": 13.5, "from_the_nearest_Cu_site_A": 0.28, "Bader_charge_e": 1.52}, "over_the_lowest_form_eV": {"r²SCAN": 0.0}}], "lowest_form_over_the_lowest_state_of_Zr_here_eV": {"r²SCAN": 0.0, "PBEsol": 0.0, "RPBE": 0.0}}, {"defect": "Zr in place of Cu, with one Cu vacancy", "searched": {"PET-MAD": {"starts": 240, "forms": 203, "paths": 463}, "r²SCAN": {"forms": 27, "paths": 16, "further_tops_looked_at": 8}}, "forms": [{"form": "A", "Zr": {"height_A": -0.97, "neighbours_A": {"Cu": [2.54, 2.56, 2.66, 2.69, 2.74, 2.82, 2.83, 2.83], "C": [2.6], "Si": [2.75, 2.77, 2.83]}, "next_atom_beyond_those_A": 3.35, "Voronoi_volume_A3": 15.4, "from_the_nearest_Cu_site_A": 0.37, "Bader_charge_e": 1.56}, "emptiest_Cu_site_before_it_was_emptied": {"height_A": -1.07, "neighbours_A": {"Cu": [2.47, 2.51, 2.51, 2.54, 2.55, 2.56, 2.57, 2.57, 2.58], "Si": [2.6, 2.74]}, "next_atom_beyond_those_A": 3.11, "Voronoi_volume_A3": 12.4}, "nearest_atom_to_that_site_now_A": 2.24, "Zr_to_that_A": 2.24, "over_the_lowest_form_eV": {"r²SCAN": 0.0}}, {"form": "B", "Zr": {"height_A": -0.96, "neighbours_A": {"Cu": [2.55, 2.62, 2.66, 2.71, 2.72, 2.74, 2.76, 2.78], "C": [2.6], "Si": [2.71, 2.78, 2.86]}, "next_atom_beyond_those_A": 3.51, "Voronoi_volume_A3": 15.2, "from_the_nearest_Cu_site_A": 0.29, "Bader_charge_e": 1.56}, "emptiest_Cu_site_before_it_was_emptied": {"height_A": -1.0, "neighbours_A": {"Cu": [2.47, 2.52, 2.52, 2.54, 2.56, 2.58, 2.6, 2.62, 2.62], "Si": [2.57, 2.69, 3.07], "C": [2.81]}, "next_atom_beyond_those_A": 3.63, "Voronoi_volume_A3": 12.4}, "nearest_atom_to_that_site_now_A": 2.31, "Zr_to_that_A": 2.45, "over_the_lowest_form_eV": {"r²SCAN": 0.1}}, {"form": "C", "Zr": {"height_A": -0.95, "neighbours_A": {"Cu": [2.61, 2.64, 2.64, 2.67, 2.69, 2.71, 2.75, 2.76], "C": [2.63], "Si": [2.68, 2.75, 2.94]}, "next_atom_beyond_those_A": 3.5, "Voronoi_volume_A3": 15.0, "from_the_nearest_Cu_site_A": 0.14, "Bader_charge_e": 1.53}, "emptiest_Cu_site_before_it_was_emptied": {"height_A": -1.0, "neighbours_A": {"Cu": [2.47, 2.52, 2.52, 2.54, 2.56, 2.58, 2.6, 2.62, 2.62], "Si": [2.57, 2.69, 3.07], "C": [2.81]}, "next_atom_beyond_those_A": 3.63, "Voronoi_volume_A3": 12.4}, "nearest_atom_to_that_site_now_A": 2.18, "Zr_to_that_A": 2.63, "over_the_lowest_form_eV": {"r²SCAN": 0.26}}, {"form": "D", "Zr": {"height_A": -0.99, "neighbours_A": {"Cu": [2.53, 2.61, 2.64, 2.65, 2.66, 2.87, 2.92, 2.95, 3.15], "C": [2.64], "Si": [2.68, 2.85, 2.88]}, "next_atom_beyond_those_A": 3.83, "Voronoi_volume_A3": 15.4, "from_the_nearest_Cu_site_A": 0.99, "Bader_charge_e": 1.54}, "emptiest_Cu_site_before_it_was_emptied": {"height_A": -1.07, "neighbours_A": {"Cu": [2.47, 2.51, 2.51, 2.54, 2.55, 2.56, 2.57, 2.57, 2.58], "Si": [2.6, 2.74]}, "next_atom_beyond_those_A": 3.11, "Voronoi_volume_A3": 12.4}, "nearest_atom_to_that_site_now_A": 1.91, "Zr_to_that_A": 1.91, "host_atoms_well_off_their_sites": 1, "over_the_lowest_form_eV": {"r²SCAN": 0.57}}, {"form": "E", "Zr": {"height_A": -0.96, "neighbours_A": {"Cu": [2.53, 2.59, 2.61, 2.65, 2.68, 2.7, 2.72, 2.73, 2.79], "C": [2.64], "Si": [2.65, 2.77, 3.03]}, "next_atom_beyond_those_A": 3.64, "Voronoi_volume_A3": 13.6, "from_the_nearest_Cu_site_A": 0.77, "Bader_charge_e": 1.49}, "emptiest_Cu_site_before_it_was_emptied": {"height_A": -3.16, "neighbours_A": {"Cu": [2.53, 2.53, 2.53, 2.53, 2.53, 2.53, 2.54, 2.54, 2.54, 2.54, 2.54, 2.54]}, "next_atom_beyond_those_A": 3.57, "Voronoi_volume_A3": 11.5}, "nearest_atom_to_that_site_now_A": 2.05, "Zr_to_that_A": 3.2, "host_atoms_well_off_their_sites": 1, "over_the_lowest_form_eV": {"r²SCAN": 1.18}}], "main_hops": [{"hop": 1, "between_forms": ["one that isn't listed", "one that isn't listed"], "atoms_that_move_A": [["Cu", 2.53], ["Cu", 2.33]], "Cu_at_the_top": {"height_A": -1.81, "neighbours_A": {"Cu": [2.36, 2.37, 2.39, 2.42, 2.51, 2.88, 2.88, 2.91], "Zr": [2.69]}, "next_atom_beyond_those_A": 3.1, "Voronoi_volume_A3": 14.8, "Bader_charge_e": -0.04}, "top_over_the_lowest_form_eV": {"r²SCAN": 1.32}}, {"hop": 2, "between_forms": ["B", "C"], "atoms_that_move_A": [["Zr", 2.57]], "Zr_at_the_top": {"height_A": -1.09, "neighbours_A": {"Cu": [2.48, 2.51, 2.55, 2.91, 2.92, 2.98], "Si": [2.66, 3.03]}, "next_atom_beyond_those_A": 3.12, "Voronoi_volume_A3": 17.1, "Bader_charge_e": 1.59}, "top_over_its_two_ends_eV": {"r²SCAN": [1.25, 1.09]}, "top_over_the_lowest_form_eV": {"r²SCAN": 1.35}}, {"hop": 3, "between_forms": ["one that isn't listed", "one that isn't listed"], "atoms_that_move_A": [["Cu", 2.44]], "Cu_at_the_top": {"height_A": -1.89, "neighbours_A": {"Cu": [2.36, 2.37, 2.4, 2.44, 2.49]}, "next_atom_beyond_those_A": 2.78, "Voronoi_volume_A3": 15.1, "Bader_charge_e": -0.01}, "top_over_the_lowest_form_eV": {"r²SCAN": 1.37}}, {"hop": 4, "between_forms": ["E", "D"], "atoms_that_move_A": [["Cu", 2.23]], "Cu_at_the_top": {"height_A": -1.91, "neighbours_A": {"Cu": [2.34, 2.35, 2.4, 2.43, 2.55, 2.77, 2.84, 3.0], "Zr": [2.66], "Si": [3.03]}, "next_atom_beyond_those_A": 3.34, "Voronoi_volume_A3": 14.5, "Bader_charge_e": -0.07}, "top_over_its_two_ends_eV": {"r²SCAN": [0.2, 0.81]}, "top_over_the_lowest_form_eV": {"r²SCAN": 1.38}}], "lowest_route_along_[-101]": {"hops_in_a_repeat": 20, "repeat_A": {"[-101]": 2.53, "[1-21]": 8.76}, "highest_hop": 4, "migration_barrier_eV": {"r²SCAN": 1.38, "PBEsol": 1.38, "RPBE": 1.12}}, "lowest_route_along_[1-21]": {"hops_in_a_repeat": 20, "repeat_A": {"[-101]": 2.53, "[1-21]": 8.76}, "highest_hop": 4, "migration_barrier_eV": {"r²SCAN": 1.38, "PBEsol": 1.38, "RPBE": 1.12}}}, {"defect": "Zr as an interstitial, or on a site beside an interstitial Cu atom", "not_calculated": "The learned potential put this defect's forms, and any routes that it found, over 1 eV above another's."}], "result": {"in the perfect crystal": {"carried_in_r²SCAN_by": "Zr in place of Cu, with one Cu vacancy", "activation_energy_eV": {"r²SCAN": 1.56, "PBEsol": 1.67, "RPBE": 1.38}}, "along [-101]": {"carried_in_r²SCAN_by": "Zr in place of Cu, with one Cu vacancy", "activation_energy_eV": {"r²SCAN": 1.97, "PBEsol": 2.1, "RPBE": 1.74}}, "along [1-21]": {"carried_in_r²SCAN_by": "Zr in place of Cu, with one Cu vacancy", "activation_energy_eV": {"r²SCAN": 1.97, "PBEsol": 2.1, "RPBE": 1.74}}, "segregation_energy_eV_negative_if_bound": {"r²SCAN": -1.07, "PBEsol": -1.01, "RPBE": -1.04}, "easiest_top_over_the_lowest_state_in_the_perfect_crystal_eV": {"r²SCAN": 0.9, "PBEsol": 1.09, "RPBE": 0.7}, "easiest_direction_less_the_perfect_crystal_eV": {"r²SCAN": 0.41, "PBEsol": 0.43, "RPBE": 0.36}, "agreement": "The methods agree on the sign. In r²SCAN, PBEsol and RPBE the activation energy is higher along the interface. They span 0.07 eV, or 16% of the largest.", "with_the_segregation_energy_counted": {"about": "That difference plus the segregation energy is the change in the activation energy of the flux of Zr, while it's dilute and in equilibrium with the perfect crystal. A strongly bound one soon fills its sites, and then gains less.", "easiest_direction_less_the_perfect_crystal_eV": {"r²SCAN": -0.66, "PBEsol": -0.58, "RPBE": -0.68}, "agreement": "The methods agree on the sign. In r²SCAN, PBEsol and RPBE that flux has a lower activation energy along the interface. They span 0.10 eV, or 15% of the largest."}, "log10_rates": {"about": "The common logarithm of (kT/h) exp(−E/kT), per second, with that activation energy as E. The prefactor is assumed, and entropies and correlation are left out, so it may be off by a few powers of ten.", "at_100_C": {"easiest direction": {"r²SCAN": -13.7, "PBEsol": -15.5, "RPBE": -10.6, "spread": 4.9}, "perfect crystal": {"r²SCAN": -8.2, "PBEsol": -9.7, "RPBE": -5.7, "spread": 4.0}}, "at_400_C": {"easiest direction": {"r²SCAN": -1.6, "PBEsol": -2.6, "RPBE": 0.1, "spread": 2.7}, "perfect crystal": {"r²SCAN": 1.5, "PBEsol": 0.6, "RPBE": 2.8, "spread": 2.2}}}}, "structures": {"of": "Zr in place of Cu, with one Cu vacancy, at the interface, relaxed in r²SCAN", "cell_A": [[8.8487, 2.1895, 0.0], [-6.3205, 6.5684, 0.0], [0.0, 0.0, 24.6907]], "interface_at_z_A": 12.35, "symbols": "Si Si Si Si Si Si Si Si Si C C C C C C C C C Cu Cu Cu Cu Cu Cu Cu Cu Cu Cu Cu Cu Cu Si Si Si Si Si Si Si Si Si C C C C C C C C C Si Si Si Si Si Si Si Si Si C C C C C C C C C Si Si Si Si Si Si Si Si Si C C C C C C C C C Cu Cu Cu Cu Cu Cu Cu Cu Cu Cu Cu Cu Cu Cu Cu Cu Cu Cu Cu Cu Cu Cu Cu Cu Cu Cu Cu Cu Cu Cu Cu Cu Cu Cu Cu Cu Cu Cu Cu Cu Cu Cu Cu Cu Cu Cu Cu Cu Cu Cu Cu Cu Cu Cu Cu Cu Cu Cu Cu Cu Cu Cu Cu Cu Cu Cu Cu Cu Cu Cu Cu Cu Cu Cu Cu Cu Zr", "lowest_form_A": [[-2.1, 2.19, 21.06], [-6.31, 6.56, 21.04], [0.85, 2.91, 21.06], [-4.21, 4.38, 21.06], [-3.35, 7.3, 21.06], [3.8, 3.65, 21.06], [-1.25, 5.11, 21.08], [5.92, 1.46, 21.06], [1.69, 5.83, 21.06], [-0.83, 3.4, 21.69], [1.28, 1.2, 21.67], [2.11, 4.13, 21.62], [-2.94, 5.59, 21.69], [4.23, 1.94, 21.62], [5.06, 4.87, 21.62], [0.01, 6.33, 21.69], [7.19, 2.69, 21.67], [2.94, 7.06, 21.67], [5.03, 4.46, 23.58], [3.69, 6.58, 23.55], [-6.31, 6.56, 23.5], [-1.25, 2.24, 23.5], [-2.57, 4.43, 23.49], [-3.74, 6.54, 23.5], [1.32, 2.08, 23.55], [-0.01, 4.31, 23.49], [-1.18, 6.58, 23.49], [3.9, 2.17, 23.58], [2.48, 4.3, 23.58], [1.23, 6.54, 23.5], [6.4, 2.28, 23.55], [2.88, 0.65, 13.46], [-1.27, 5.06, 13.42], [-0.38, 8.02, 13.45], [0.84, 2.91, 13.45], [1.67, 5.83, 13.44], [-6.34, 6.55, 13.46], [3.76, 3.72, 13.48], [-4.21, 4.37, 13.46], [6.74, 4.35, 13.48], [4.19, 1.94, 13.97], [-0.02, 6.3, 14.08], [7.16, 2.66, 14.16], [2.08, 4.14, 14.14], [2.94, 7.04, 14.11], [1.24, 1.2, 14.13], [5.06, 4.87, 14.14], [-2.94, 5.56, 14.13], [-0.84, 3.38, 14.13], [-2.95, 5.58, 16.01], [-0.84, 3.39, 16.02], [-0.01, 6.31, 15.99], [1.25, 1.2, 16.01], [2.1, 4.14, 16.02], [2.95, 7.04, 16.0], [4.2, 1.94, 15.96], [5.06, 4.86, 16.03], [7.16, 2.66, 16.03], [-1.69, 6.81, 16.61], [0.41, 4.62, 16.64], [1.26, 7.52, 16.63], [2.53, 2.42, 16.61], [3.37, 5.34, 16.64], [-4.64, 6.07, 16.63], [5.47, 3.14, 16.62], [-2.53, 3.88, 16.65], [-0.42, 1.69, 16.65], [-2.53, 3.89, 18.54], [-0.42, 1.7, 18.53], [0.42, 4.61, 18.54], [-4.63, 6.07, 18.52], [2.54, 2.42, 18.52], [3.37, 5.35, 18.54], [-1.68, 6.81, 18.52], [5.47, 3.15, 18.53], [1.26, 7.53, 18.52], [-1.26, 5.11, 19.17], [0.85, 2.91, 19.15], [1.68, 5.83, 19.16], [-3.37, 7.29, 19.15], [3.79, 3.64, 19.14], [-4.22, 4.38, 19.16], [-0.41, 8.02, 19.15], [-2.1, 2.18, 19.15], [-6.32, 6.56, 19.14], [6.34, 3.67, 0.9], [5.07, 5.88, 0.9], [-5.03, 5.87, 0.9], [0.01, 1.46, 0.9], [-1.26, 3.66, 0.87], [-2.49, 5.87, 0.87], [2.57, 1.47, 0.91], [1.27, 3.64, 0.9], [0.03, 5.83, 0.88], [5.12, 1.47, 0.9], [3.82, 3.66, 0.92], [2.54, 5.83, 0.91], [1.3, 8.03, 0.9], [7.63, 2.94, 2.97], [-2.49, 2.95, 2.95], [-3.75, 5.14, 2.95], [1.31, 0.76, 2.96], [0.04, 2.95, 2.95], [-1.22, 5.13, 2.95], [-2.47, 7.32, 2.96], [2.57, 2.94, 2.97], [1.31, 5.13, 2.97], [0.06, 7.31, 2.96], [5.11, 2.94, 2.97], [3.84, 5.14, 2.97], [2.58, 7.32, 2.97], [-2.47, 4.41, 5.01], [-3.72, 6.61, 5.01], [1.32, 2.23, 5.01], [0.06, 4.42, 5.03], [-1.19, 6.6, 5.03], [3.87, 2.22, 5.01], [2.59, 4.41, 5.03], [1.34, 6.6, 5.04], [6.39, 2.22, 5.03], [5.12, 4.42, 5.02], [3.86, 6.61, 5.02], [-6.26, 6.61, 5.02], [-1.2, 2.24, 5.01], [-1.18, 3.71, 7.1], [-2.44, 5.86, 7.05], [2.61, 1.52, 7.04], [1.35, 3.7, 7.09], [0.09, 5.9, 7.13], [5.15, 1.51, 7.08], [3.88, 3.69, 7.08], [2.62, 5.87, 7.1], [1.35, 8.07, 7.1], [6.42, 3.71, 7.06], [5.13, 5.88, 7.09], [-4.97, 5.89, 7.07], [0.08, 1.52, 7.08], [0.09, 3.0, 9.14], [-1.16, 5.2, 9.19], [-2.44, 7.3, 9.05], [2.65, 2.96, 9.15], [1.38, 5.15, 9.18], [0.08, 7.38, 9.24], [5.21, 2.99, 9.13], [3.91, 5.12, 9.17], [2.64, 7.34, 9.12], [7.7, 3.0, 9.13], [-2.43, 3.0, 9.16], [-3.69, 5.16, 9.12], [1.38, 0.81, 9.11], [1.3, 2.31, 11.19], [0.1, 4.52, 11.29], [2.66, 4.42, 11.32], [1.44, 6.62, 11.2], [6.65, 2.28, 11.32], [5.24, 4.49, 11.36], [3.96, 6.59, 11.19], [-6.16, 6.64, 11.13], [-1.17, 2.32, 11.23], [-2.34, 4.58, 11.27], [-3.76, 6.56, 11.16], [4.11, 2.0, 11.38]], "top_of_the_easiest_route_A": [[-2.1, 2.19, 21.06], [-6.31, 6.56, 21.04], [0.85, 2.91, 21.06], [-4.21, 4.38, 21.06], [-3.35, 7.3, 21.06], [3.8, 3.65, 21.06], [-1.25, 5.11, 21.08], [5.92, 1.46, 21.06], [1.69, 5.83, 21.06], [-0.83, 3.4, 21.69], [1.28, 1.2, 21.67], [2.11, 4.13, 21.62], [-2.94, 5.59, 21.69], [4.23, 1.94, 21.62], [5.06, 4.87, 21.62], [0.01, 6.33, 21.69], [7.19, 2.69, 21.67], [2.94, 7.06, 21.67], [5.03, 4.46, 23.58], [3.69, 6.58, 23.55], [-6.31, 6.56, 23.5], [-1.25, 2.24, 23.5], [-2.57, 4.43, 23.49], [-3.74, 6.54, 23.5], [1.32, 2.08, 23.55], [-0.01, 4.31, 23.49], [-1.18, 6.58, 23.49], [3.9, 2.17, 23.58], [2.48, 4.3, 23.58], [1.23, 6.54, 23.5], [6.4, 2.28, 23.55], [3.03, 0.73, 13.45], [-1.21, 5.13, 13.4], [-0.33, 8.1, 13.46], [0.94, 2.93, 13.43], [1.9, 5.78, 13.55], [-6.23, 6.55, 13.46], [3.88, 3.61, 13.48], [-4.11, 4.37, 13.49], [6.83, 4.38, 13.44], [4.3, 1.93, 14.14], [0.14, 6.33, 13.98], [7.26, 2.7, 14.14], [2.22, 4.09, 14.18], [3.08, 7.06, 14.17], [1.34, 1.22, 14.11], [5.15, 4.85, 14.13], [-2.86, 5.61, 14.13], [-0.76, 3.44, 14.06], [-2.88, 5.6, 16.02], [-0.78, 3.42, 15.98], [0.09, 6.32, 15.97], [1.33, 1.22, 16.0], [2.19, 4.12, 16.05], [3.04, 7.05, 16.04], [4.28, 1.94, 16.02], [5.12, 4.86, 16.02], [7.24, 2.69, 16.01], [-1.6, 6.8, 16.62], [0.49, 4.63, 16.61], [1.33, 7.54, 16.62], [2.6, 2.42, 16.66], [3.44, 5.35, 16.66], [-4.56, 6.09, 16.65], [5.55, 3.16, 16.65], [-2.46, 3.89, 16.63], [-0.36, 1.72, 16.62], [-2.49, 3.89, 18.54], [-0.38, 1.71, 18.52], [0.46, 4.62, 18.53], [-4.59, 6.08, 18.53], [2.57, 2.42, 18.54], [3.42, 5.35, 18.54], [-1.63, 6.81, 18.53], [5.52, 3.16, 18.54], [1.3, 7.54, 18.52], [-1.22, 5.11, 19.17], [0.88, 2.91, 19.15], [1.72, 5.84, 19.15], [-3.32, 7.29, 19.16], [3.83, 3.64, 19.15], [-4.18, 4.38, 19.16], [-0.37, 8.03, 19.16], [-2.06, 2.19, 19.15], [-6.28, 6.57, 19.14], [6.22, 3.64, 0.91], [4.96, 5.85, 0.9], [-5.14, 5.84, 0.9], [-0.1, 1.44, 0.89], [-1.37, 3.64, 0.87], [-2.6, 5.84, 0.88], [2.46, 1.44, 0.91], [1.16, 3.6, 0.89], [-0.08, 5.8, 0.87], [5.01, 1.44, 0.91], [3.71, 3.63, 0.92], [2.44, 5.81, 0.9], [1.19, 8.0, 0.9], [7.42, 2.88, 2.96], [-2.7, 2.9, 2.96], [-3.96, 5.09, 2.97], [1.09, 0.69, 2.96], [-0.18, 2.88, 2.95], [-1.44, 5.08, 2.95], [-2.69, 7.27, 2.97], [2.35, 2.89, 2.96], [1.09, 5.07, 2.95], [-0.16, 7.26, 2.96], [4.89, 2.89, 2.98], [3.62, 5.08, 2.97], [2.36, 7.26, 2.96], [-2.79, 4.35, 5.04], [-4.04, 6.52, 5.04], [1.01, 2.13, 5.0], [-0.26, 4.33, 5.0], [-1.52, 6.52, 5.04], [3.53, 2.16, 5.01], [2.28, 4.33, 5.0], [1.01, 6.51, 5.01], [6.07, 2.14, 5.03], [4.8, 4.34, 5.02], [3.54, 6.53, 5.02], [-6.57, 6.5, 5.02], [-1.52, 2.14, 5.0], [-1.61, 3.6, 7.06], [-2.84, 5.77, 7.17], [2.2, 1.4, 7.09], [0.93, 3.57, 7.03], [-0.33, 5.75, 7.07], [4.7, 1.41, 7.06], [3.45, 3.61, 7.08], [2.19, 5.78, 7.08], [0.91, 7.94, 7.08], [5.98, 3.61, 7.07], [4.71, 5.8, 7.1], [-5.39, 5.78, 7.1], [-0.35, 1.36, 7.03], [-0.43, 2.78, 8.99], [-2.99, 7.25, 9.18], [2.11, 2.88, 9.14], [0.87, 4.99, 9.09], [-0.55, 7.13, 9.09], [4.62, 2.86, 9.12], [3.37, 5.08, 9.19], [2.07, 7.22, 9.17], [7.12, 2.81, 9.11], [-2.94, 2.92, 9.12], [-4.23, 5.08, 9.19], [0.82, 0.68, 9.13], [0.66, 2.38, 11.14], [-1.09, 4.51, 10.44], [-2.11, 6.49, 11.33], [3.22, 2.12, 11.28], [2.09, 4.29, 11.42], [5.73, 2.16, 11.17], [4.52, 4.28, 11.24], [3.22, 6.54, 11.37], [-6.87, 6.6, 11.19], [-1.82, 2.16, 11.11], [-3.26, 4.26, 11.28], [-4.49, 6.6, 11.28], [0.49, 6.42, 11.4]]}, "notes_on_the_results": {"doubts": ["For Zr in place of Cu, with one Cu vacancy, at the interface: in this narrow cell it can travel through its periodic image, by a closed row of displaced atoms or by leaving a part of itself behind, which is no lone defect's route. Such forms, and the hops whose proposed paths do so, were set aside. ", "For Zr in place of Cu, with one Cu vacancy, at the interface: at its highest point in either direction the two sides have sheared by 0.5 Å, which one defect couldn't do to a wide interface, so that barrier may depend on the cell's width."]}, "run_times": ["search for forms and paths on the learned potential PET-MAD, 22 runs (107 to 163 atoms): 2 to 4,413 s each on 8 vCPUs (AMD EPYC, Intel Xeon).", "search for forms and paths on the learned potential PET-MAD, 3 runs (162 to 164 atoms): 715 to 5,996 s each on 16 vCPUs (AMD EPYC, Intel Xeon).", "force constants on the learned potential PET-MAD, from which DFT's optimiser starts, 23 runs (162 to 163 atoms): 49 to 270 s each on 8 vCPUs (AMD EPYC, Intel Xeon).", "r²SCAN relaxations of forms, paths and saddles in the DFT code, 9 runs (107 to 163 atoms): 172 to 482 s each on 8 vCPUs (AMD EPYC, AMD EPYC 9755, Intel Xeon 6975P-C).", "r²SCAN single point, with a search for lower electronic states, in the DFT code, 11 runs (108 to 163 atoms): 33 to 58 s each on one H100.", "PBEsol stresses of the perfect crystal, for its lattice, in the DFT code (1 atoms): 4 s on 16 vCPUs (AMD EPYC).", "PBEsol single point, with a search for lower electronic states, in the DFT code, 4 runs (162 to 163 atoms): 24 to 26 s each on one H100.", "RPBE stresses of the perfect crystal, for its lattice, in the DFT code (1 atoms): 5 s on 16 vCPUs (AMD EPYC).", "RPBE single point, with a search for lower electronic states, in the DFT code, 4 runs (162 to 163 atoms): 26 to 39 s each on one H100.", "r²SCAN relaxations of forms, paths and saddles in the DFT code, 25 runs (162 atoms): 9 to 92 s each on one H100.", "r²SCAN single point, with a search for lower electronic states, in the DFT code (163 atoms): 45 s on one H200.", "PBEsol single point, with a search for lower electronic states, in the DFT code (163 atoms): 28 s on one H200.", "RPBE single point, with a search for lower electronic states, in the DFT code (163 atoms): 33 s on one H200.", "PBEsol single point, with a search for lower electronic states, in the DFT code, 4 runs (107 to 108 atoms): 364 to 704 s each on 8 vCPUs (AMD EPYC, AMD EPYC 9755).", "RPBE single point, with a search for lower electronic states, in the DFT code, 4 runs (107 to 108 atoms): 389 to 747 s each on 8 vCPUs (AMD EPYC, AMD EPYC 9755).", "r²SCAN single point, with a search for lower electronic states, in the DFT code, 5 runs (107 to 108 atoms): 371 to 861 s each on 16 vCPUs (AMD EPYC, AMD EPYC 9755, Intel Xeon 6975P-C)."]}